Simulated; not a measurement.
{"formula": "FeSb2O4", "space_group": "P4_2/mbc", "property": "relaxed structure and ground state", "method": {"name": "rVV10", "program": "VASP 6.6.1", "in_general": "The crystal is relaxed with density functional theory in VASP, a plane-wave PAW code, using rVV10, a nonlocal van der Waals functional, with spin. DFT starts from a learned potential's guess (PET-MAD or PET-OMat) where that lies near the starting structure, and from the starting structure too where the guess goes far. A few collinear magnetic orders are tried wherever a moment survives, and the relaxation keeps the starting symmetry unless such an order lowers it. All this is at 0 K, for perfectly ordered crystals, without zero-point energy, spin–orbit coupling or a Hubbard U. VASP gives the energies, forces and stresses, and our own optimiser moves the atoms and the cell, with the stress corrected for the finite cutoff.", "caveats": ["This functional's exchange is a GGA's, which makes a magnetic insulator's gap far too narrow, or closes it. In our test rev-vdW-DF2 gave NiCl₂ 1.0 eV, where HSE06 gave 4.2.", "The ground state's runs didn't search the filling of the open d or f shell, so a state of lower energy, perhaps with a gap, may have been missed."]}, "notes": ["This functional's exchange is a GGA's, which makes a magnetic insulator's gap far too narrow, or closes it. In our test rev-vdW-DF2 gave NiCl₂ 1.0 eV, where HSE06 gave 4.2."], "structure": {"cell": {"a": 8.628, "c": 5.959}, "sites": [["Fe", "4d", 0, 0.5, 0.25], ["Sb", "8h", 0.1628, 0.1689, 0], ["O", "8g", 0.173, 0.673, 0.25], ["O", "8h", 0.1422, 0.3994, 0]], "relaxed_in": "rVV10", "starting_structure": "a measured one from the Crystallography Open Database", "before_relaxation": {"space_group": "P4_2/mbc", "cell": {"a": 8.59, "c": 5.913}, "sites": [["Fe", "4d", 0, 0.5, 0.25], ["Sb", "8h", 0.1659, 0.1764, 0], ["O", "8g", 0.1794, 0.6794, 0.25], ["O", "8h", 0.1412, 0.3982, 0]]}}, "values": {"volume_Å3_per_atom": 15.84, "density_g_per_cm3": 5.44, "formation_energy_eV_per_atom": -1.309, "band_gap_eV": 0.0, "magnetic_order": "antiferromagnetic", "net_spin_moment_μB_per_formula_unit": 0.0, "largest_atomic_spin_moment_μB": 3.38}, "measured": ["Measured at an unlisted temperature: a = 8.590 Å and c = 5.913 Å (Tschermaks Mineralogische und Petrographische Mitteilungen 22, 236, 1975; COD 9009583). The relaxed volume is 1.7% larger. In the measured cell, the relaxed fractional coordinates put every atom within 0.08 Å of its measured place. One Sb atom's 3 nearest O in the measured crystal lie at a mean of 1.96 Å, and in the relaxed one the same atoms lie at a mean of 2.04 Å. Either the calculation or the measurement may be at fault, since published coordinates are often much less sure than the cell."], "notes_on_the_results": {"notes": ["Relaxed FeSb₂O₄: space group P4_2/mbc, 28 atoms in the primitive cell, 15.84 Å³ per atom, 5.44 g/cm³", "Neighbours: Fe has 6 O (2 at 2.11 and 4 at 2.12 Å) [FeO₆ octahedron, angles 83 to 97°]. Sb has 4 O (1 at 2.00, 2 at 2.06 and 1 at 2.87 Å) [SbO₃ trigonal pyramid; 4 more O at 3.44 to 3.53 Å]. O1 has 2 Sb at 2.06 Å and 1 Fe at 2.11 Å. O2 has 2 Sb at 2.00 and 2.87 Å and 2 Fe at 2.12 Å. The shortest Fe–Fe distance is 2.98 Å, Fe–Sb 3.51 Å and Sb–Sb 3.62 Å.", "Formation energy: −1.309 eV per atom, from ferromagnetic bcc Fe (space group Im-3m), rhombohedral Sb (space group R-3m) and O₂ molecules.", "Magnetism: antiferromagnetic, with no net moment. Spins are parallel out to 5.96 Å, and opposed in all of the Fe–Fe pairs at 6.10 Å and in all at 6.79 Å. The spins form alternating (100) layers, 4.3 Å apart. The moments within atomic spheres, whose radii are about 0.4 of each atom's shortest bond and so grow with it, are Fe ±3.38, O2 ±0.10 μB.", "This is the lowest state found from 11 collinear starts. On the structure relaxed from parallel spins, rougher runs with fewer k-points give the states these energies in meV per Fe, by the share of Fe–Fe pairs that are opposed: this order (none at 2.98 Å and all at 6.10 Å), −12.4; parallel, 0; none at 2.98 Å and half at 6.10 Å, +1.0; half at 2.98 Å and half at 6.10 Å, +24; all at 2.98 Å and none at 6.10 Å, +49. With the full k-points, and relaxed only where that promised a gain, this state lies 8.8 meV per Fe below parallel spins. Relaxing this order promised next to no gain, so its structure is the one to which the parallel start relaxed. The list leaves out further states, from +54 up.", "Band gap (rVV10): none, so it is a metal. Its Fermi level lies about 0.5 eV above a gap of about 0.4 eV, with 4 electrons between them for every 28 atoms. The density of states at the Fermi level, averaged over about 0.1 eV, is 0.54 per eV per atom."]}, "run_times": {"this_calculation": ["The learned potential PET-OMat, first guess at the structure, which DFT may not use (28 atoms): 13 s on 4 vCPUs (AMD EPYC).", "VASP, rVV10 single point, 21 runs: from 1.9 min (28 atoms, 45 k-points, light settings) to 3.4 h (56 atoms, 64 k-points, spin-polarised) on 32 vCPUs, summing to 9.6 h.", "The learned potential PET-OMat, finite-difference Hessian to precondition DFT's relaxation, 4 runs: from 9 s (28 atoms) to 14 s (56 atoms) on 4 vCPUs, summing to 48 s.", "VASP, rVV10 relaxation, 4 runs: from 25 min (28 atoms, 54 k-points, 8 steps) to 6.1 h (56 atoms, 36 k-points, spin-polarised, 11 steps) on 32 vCPUs, summing to 13 h.", "VASP, rVV10 single point with band energies (28 atoms, 128 k-points, bands at 80 k-points, spin-polarised): 43 min on 32 vCPUs (Intel Xeon).", "Together these used 754 vCPU-hours."]}}